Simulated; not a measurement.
{"title": "Infrared bands before and after a step. Ge₂H₆(g) → Ge₂H₅* + H*, at neighbouring atoms of two dimers in one row (bare Si and bare Ge) on Si(001)-2×1", "sort": "dissociative adsorption", "process": "epitaxy on Si from the vapour, or its doping, pretreatment or contamination", "equation": "Ge₂H₆(g) → Ge₂H₅* + H*", "surface": "Si(001)-2×1: rows of dimers, eight to a cell. It is clean. The site is neighbouring atoms of two dimers in one row (Si and Ge), which are bare. In the equation, * marks a group on the surface.", "molecules": ["digermane"], "series": [{"series": "dissociative adsorption, as the reaction changes (crystal: Si; face: (001)-2×1; cover of the other sites: none; at neighbouring atoms of two dimers in one row (bare Si and bare Ge))", "what_changes": "the reaction", "here": "Ge₂H₆(g) → Ge₂H₅* + H*"}, {"series": "dissociative adsorption, as the site's atoms change (reaction: Ge₂H₆(g) → Ge₂H₅* + H*; crystal: Si; face: (001)-2×1; cover of the other sites: none; site: neighbouring atoms of two dimers in one row)", "what_changes": "the site's atoms", "here": "at neighbouring atoms of two dimers in one row (bare Si and bare Ge)"}, {"series": "dissociative adsorption, as the site changes (reaction: Ge₂H₆(g) → Ge₂H₅* + H*; crystal: Si; face: (001)-2×1; cover of the other sites: none; site's atoms: Si and Ge)", "what_changes": "the site", "here": "at neighbouring atoms of two dimers in one row (bare Si and bare Ge)"}], "method": {"structures": "The slab has 7 atomic layers, and was built at the bulk's r²SCAN+rVV10 lattice constants. Its lowest two layers are held, as is the underside's ending of H. The top's reconstruction and cover were chosen, and weren't tested against others. A learned potential (or in a few steps a rule) proposed the step's product, and r²SCAN+rVV10 in our DFT code relaxed it and the surface before the step. Lower forms may exist. The periodic cell is 15.37 by 15.37 Å at 90°, with about 10 Å of vacuum along z. For this record each method relaxed all but the 64 held atoms again, in that same cell, by our quasi-Newton optimiser on VASP's forces, to 0.015 eV/Å unless a doubt says otherwise.", "dft": "Plane-wave PAW DFT in VASP 6.6.1, with a cutoff of 520 eV, the single k-point (0.25, 0.25), Gaussian smearing of 0.02 eV, a dipole correction, and no spin unless a note says so. A value is r²SCAN+rVV10's unless it names another method.", "vibrations": "Each method's force constants are from central differences of its forces, at ±0.03 Å, or ±0.015 Å for an H on C, N, O, F or another H. Only the atoms whose positions are listed move: the added and the reacting groups, some other groups whose bond to H the step stretches, shortens or turns, and some of the atoms that hold them. The others are held in place, and atoms that a translation of the slab relates share their constants.", "bands": "A band gathers nearby modes with one assignment, and gives their summed intensity and their mean wavenumber, weighted by the intensities of r²SCAN+rVV10's modes. Another method's modes, and those with every moving H replaced by D, are matched by overlap, and left out where that is poor. Modes under 300 cm⁻¹ aren't given, nor the slab's own, nor most that are dark because like groups move out of phase. A band's coupling is the kinetic energy that the held neighbours would have as free masses, as a share of its own. It's stated from 4%, where the band is less sure, and the band is left out from 8%, or from 30% for a ligand's own motion. Some that are given still lie among the slab's own phonons, and would mix with them.", "assignments": "Our code makes the assignments, by each bond's share of the potential energy and the bends' kinetic energies. Shares are rough for bends, and for bonds in a ring or a bridge, so a name with a share under half is unsure too. “On” lists a group's bonded neighbours, and a dash says nothing of a bond's order. Symmetric and antisymmetric compare a bridge's bonds to like atoms, and otherwise the like bonds of the atom that is named first. A force constant is the Cartesian one between the bond's two atoms, along the bond, and not a valence one.", "intensities": "An intensity is the usual double-harmonic one, per mole of cells, for only the named directions of the field. The normal one is from the slope of the whole cell's dipole, so it includes the slab's screening, and is that for a field in the vacuum. That slope is found from the forces in fields of ±0.1 V/Å. No in-plane one is given for a structure with spin, a gap under 0.5 eV or Born charges that failed our checks, where a band that looks weak may be strong for a field along the surface.", "anharmonicity": "“With anharmonicity” is an estimate for stretches of H, which takes each bond as a Morse oscillator whose exponent is from DFT's forces at ±0.06 Å, with one exponent for all of a carbon's H. It's rough for hydrogen-bonded groups."}, "known_errors": ["Against 31 measured bands of groups on semiconductors, r²SCAN+rVV10's wavenumbers (with anharmonicity for stretches of H, and otherwise harmonic) are a median 0.6% off, or 12 cm⁻¹, with 12 too high. 30 are within 6%, and the worst is 7% off. Of 23 differences of 20 cm⁻¹ or more between like bands, 23 have the right sign, and their median error is 30%. That passed our marks, which were a median of 2.5%, nine in ten within 6%, four signs in five, and differences to 50%.", "Intensities weren't checked on surfaces. In 21 measured bands of 8 small gases, r²SCAN+rVV10's are a median 18% off, and lie between 0.7 and 1.6 times the measured ones, which are themselves unsure by 10 to 20%.", "On 10 structures, letting one more shell of atoms move moved the bands above 1200 cm⁻¹ by a median of under 0.1% (at most 0.9%), and moved or split the lower ones by a median 0.7% (at most 7.4%). The former's intensities of over 10 km/mol changed by a median of under 1% (at most 87%).", "On 10 structures, a cutoff of 800 eV with finer grids (or on a metal a finer k-mesh and semicore shells) moved the bands above 1200 cm⁻¹ by a median 0.4% (at most 0.9%), and moved or split the lower ones by a median 0.2% (at most 2.1%). The former's intensities of over 10 km/mol changed by a median 3% (at most 25%).", "Wavenumbers are unscaled, and are for this one structure at rest, with its periodic images moving in phase. Overtones, Fermi resonances, line widths, temperature, other conformers and sites, and coupling to groups that are held are all left out."], "after_the_step": {"moving_atoms": "Ge₃SiH₆", "modes_given": "17 of 30", "bands": [{"assignment": "antisymmetric Ge–H stretch of GeH₂ on Ge", "at": "Ge145", "modes": 1, "harmonic_per_cm": {"r²SCAN+rVV10": 2172, "rev-vdW-DF2": 2089, "PBEsol": 2109}, "with_anharmonicity_per_cm": 2096, "harmonic_with_D_per_cm": 1550, "normal_intensity_km_per_mol": {"r²SCAN+rVV10": 0.4, "rev-vdW-DF2": 0.3, "PBEsol": 0.2}, "bond_Å": {"r²SCAN+rVV10": 1.526, "rev-vdW-DF2": 1.539, "PBEsol": 1.534}, "force_constant_eV_per_Å2": 16.4}, {"assignment": "antisymmetric Ge–H stretch of GeH₂ on two Ge", "at": "Ge146", "modes": 1, "harmonic_per_cm": {"r²SCAN+rVV10": 2145, "rev-vdW-DF2": 2063, "PBEsol": 2087}, "with_anharmonicity_per_cm": 2067, "harmonic_with_D_per_cm": 1529, "normal_intensity_km_per_mol": {"r²SCAN+rVV10": 3.4, "rev-vdW-DF2": 3.0, "PBEsol": 0.5}, "bond_Å": {"r²SCAN+rVV10": 1.528, "rev-vdW-DF2": 1.541, "PBEsol": 1.536}, "force_constant_eV_per_Å2": 16.0}, {"assignment": "symmetric Ge–H stretch of GeH₂ on Ge", "at": "Ge145", "modes": 1, "harmonic_per_cm": {"r²SCAN+rVV10": 2141, "rev-vdW-DF2": 2053, "PBEsol": 2074}, "with_anharmonicity_per_cm": 2064, "harmonic_with_D_per_cm": 1520, "normal_intensity_km_per_mol": {"r²SCAN+rVV10": 22, "rev-vdW-DF2": 20, "PBEsol": 16}, "bond_Å": {"r²SCAN+rVV10": 1.526, "rev-vdW-DF2": 1.539, "PBEsol": 1.534}, "force_constant_eV_per_Å2": 16.4}, {"assignment": "Si–H stretch of SiH on three Si", "at": "Si11", "modes": 1, "harmonic_per_cm": {"r²SCAN+rVV10": 2137, "rev-vdW-DF2": 2055, "PBEsol": 2069}, "with_anharmonicity_per_cm": 2056, "harmonic_with_D_per_cm": 1538, "normal_intensity_km_per_mol": {"r²SCAN+rVV10": 10, "rev-vdW-DF2": 11, "PBEsol": 13}, "bond_Å": {"r²SCAN+rVV10": 1.495, "rev-vdW-DF2": 1.51, "PBEsol": 1.511}, "force_constant_eV_per_Å2": 15.8}, {"assignment": "symmetric Ge–H stretch of GeH₂ on two Ge", "at": "Ge146", "modes": 1, "harmonic_per_cm": {"r²SCAN+rVV10": 2120, "rev-vdW-DF2": 2033, "PBEsol": 2061}, "with_anharmonicity_per_cm": 2042, "harmonic_with_D_per_cm": 1506, "normal_intensity_km_per_mol": {"r²SCAN+rVV10": 28, "rev-vdW-DF2": 32, "PBEsol": 25}, "bond_Å": {"r²SCAN+rVV10": 1.529, "rev-vdW-DF2": 1.542, "PBEsol": 1.536}, "force_constant_eV_per_Å2": 16.0}, {"assignment": "antisymmetric stretch of H on Ge and Si", "at": "H151", "modes": 1, "harmonic_per_cm": {"r²SCAN+rVV10": 1591, "rev-vdW-DF2": 1492, "PBEsol": 1538}, "harmonic_with_D_per_cm": 1128, "normal_intensity_km_per_mol": {"r²SCAN+rVV10": 200, "rev-vdW-DF2": 180, "PBEsol": 150}}, {"assignment": "symmetric stretch of H on Ge and Si", "at": "H151", "modes": 1, "harmonic_per_cm": {"r²SCAN+rVV10": 935, "rev-vdW-DF2": 884, "PBEsol": 894}, "harmonic_with_D_per_cm": 666, "normal_intensity_km_per_mol": {"r²SCAN+rVV10": 0.1, "rev-vdW-DF2": 0.0, "PBEsol": 0.0}}, {"assignment": "scissor of GeH₂ on two Ge", "at": "Ge146", "share_percent": 69, "mixed_with": "scissor of GeH₂ on Ge (30%)", "modes": 1, "harmonic_per_cm": {"r²SCAN+rVV10": 842, "rev-vdW-DF2": 811, "PBEsol": 806}, "harmonic_with_D_per_cm": 601, "normal_intensity_km_per_mol": {"r²SCAN+rVV10": 41, "rev-vdW-DF2": 41, "PBEsol": 36}}, {"assignment": "scissor of GeH₂ on Ge", "at": "Ge145", "share_percent": 69, "mixed_with": "scissor of GeH₂ on two Ge (30%)", "modes": 1, "harmonic_per_cm": {"r²SCAN+rVV10": 829, "rev-vdW-DF2": 800, "PBEsol": 793}, "harmonic_with_D_per_cm": 591, "normal_intensity_km_per_mol": {"r²SCAN+rVV10": 0.5, "rev-vdW-DF2": 0.0, "PBEsol": 0.3}}, {"assignment": "wag of H on Ge and Si", "at": "H151", "share_percent": 55, "mixed_with": "torsion of GeH₂ on Ge (34%)", "modes": 1, "harmonic_per_cm": {"r²SCAN+rVV10": 753, "rev-vdW-DF2": 736, "PBEsol": 718}, "harmonic_with_D_per_cm": 533, "normal_intensity_km_per_mol": {"r²SCAN+rVV10": 0.0, "rev-vdW-DF2": 0.1, "PBEsol": 0.1}}, {"assignment": "bend of SiH on three Si", "at": "Si11", "modes": 2, "harmonic_per_cm": {"r²SCAN+rVV10": 629, "rev-vdW-DF2": 601, "PBEsol": 594}, "range_per_cm": [618, 635], "harmonic_with_D_per_cm": 461, "normal_intensity_km_per_mol": {"r²SCAN+rVV10": 0.1, "rev-vdW-DF2": 0.2, "PBEsol": 0.1}}, {"assignment": "twist of GeH₂ on two Ge", "at": "Ge146", "share_percent": 74, "modes": 1, "harmonic_per_cm": {"r²SCAN+rVV10": 607, "rev-vdW-DF2": 579, "PBEsol": 579}, "harmonic_with_D_per_cm": 434, "normal_intensity_km_per_mol": {"r²SCAN+rVV10": 4.6, "rev-vdW-DF2": 1.6, "PBEsol": 1.0}}, {"assignment": "wag of GeH₂ on two Ge", "at": "Ge146", "share_percent": 75, "modes": 1, "harmonic_per_cm": {"r²SCAN+rVV10": 593, "rev-vdW-DF2": 566, "PBEsol": 566}, "harmonic_with_D_per_cm": 425, "normal_intensity_km_per_mol": {"r²SCAN+rVV10": 39, "rev-vdW-DF2": 42, "PBEsol": 40}}, {"assignment": "wag of GeH₂ on Ge", "at": "Ge145", "share_percent": 80, "modes": 1, "harmonic_per_cm": {"r²SCAN+rVV10": 503, "rev-vdW-DF2": 465, "PBEsol": 471}, "harmonic_with_D_per_cm": 366, "normal_intensity_km_per_mol": {"r²SCAN+rVV10": 18, "rev-vdW-DF2": 16, "PBEsol": 14}}, {"assignment": "rock of GeH₂ on Ge", "at": "Ge145", "share_percent": 50, "mixed_with": "rock of GeH₂ on two Ge (30%)", "modes": 1, "harmonic_per_cm": {"r²SCAN+rVV10": 418, "rev-vdW-DF2": 396, "PBEsol": 399}, "harmonic_with_D_per_cm": 309, "normal_intensity_km_per_mol": {"r²SCAN+rVV10": 0.0, "rev-vdW-DF2": 0.0, "PBEsol": 0.0}}, {"assignment": "rock of GeH₂ on two Ge", "at": "Ge146", "share_percent": 57, "mixed_with": "rock of GeH₂ on Ge (20%)", "coupling_percent": 6, "modes": 1, "harmonic_per_cm": {"r²SCAN+rVV10": 330, "rev-vdW-DF2": 315, "PBEsol": 315}, "harmonic_with_D_per_cm": 240, "normal_intensity_km_per_mol": {"r²SCAN+rVV10": 0.1, "rev-vdW-DF2": 0.0, "PBEsol": 0.0}}], "agreement": "rev-vdW-DF2's wavenumbers lie a mean 4.5% below r²SCAN+rVV10's, and it agrees on the order of 25 of 25 pairs of bands 20 to 200 cm⁻¹ apart. PBEsol's wavenumbers lie a mean 4.1% below r²SCAN+rVV10's, and it agrees on the order of 25 of 25 pairs of bands 20 to 200 cm⁻¹ apart.", "positions_Å": "Si11 8.49 7.66 13.77; Ge15 8.40 11.52 13.67; Ge145 10.65 11.56 16.57; Ge146 8.29 11.61 16.10; H147 7.81 7.71 15.10; H148 7.63 10.42 16.78; H149 7.72 12.92 16.65; H150 11.28 10.31 17.16; H151 11.31 11.51 15.04; H152 11.34 12.83 17.08"}, "difference_spectrum": {"about": "r²SCAN+rVV10's harmonic spectrum of the moving groups alone, after the step less before, for a field along the normal, with Gaussian lines 20 cm⁻¹ wide at half height. These are its largest peaks above 1000 cm⁻¹ that come from the bands given, each as the km/mol of one line of the same height. A band that only shifts makes a loss beside a gain, though one of the two can be too low or too weak to be listed. Gases aren't included. Nor are any groups that were held, whose intensities can change by as much or more, as an adsorbate screens or turns them.", "peaks": [{"per_cm": 2139, "gain": 36, "mostly": "symmetric Ge–H stretch of GeH₂ on Ge"}, {"per_cm": 2123, "gain": 31, "mostly": "symmetric Ge–H stretch of GeH₂ on two Ge"}, {"per_cm": 1591, "gain": 200, "mostly": "antisymmetric stretch of H on Ge and Si"}]}, "notes": ["No bands were calculated before the step, where the reacting site has only bare atoms."], "run_times": ["r²SCAN+rVV10 relaxation in VASP, after a rough warm-up in PBEsol (152 atoms): 2,207 s on 32 vCPUs (AMD EPYC).", "r²SCAN+rVV10 force constants and dipole derivatives by finite differences in VASP, after a rough warm-up in PBEsol, 3 runs (152 atoms): 7,385 to 10,782 s each on 32 vCPUs (AMD EPYC).", "r²SCAN+rVV10 forces in two fields along the normal in VASP, after a rough warm-up in PBEsol (152 atoms): 1,778 s on 32 vCPUs (AMD EPYC).", "rev-vdW-DF2 relaxation in VASP, after a rough warm-up in PBEsol (152 atoms): 2,362 s on 16 vCPUs (AMD EPYC).", "rev-vdW-DF2 force constants and dipole derivatives by finite differences in VASP, after a rough warm-up in PBEsol, 2 runs (152 atoms): 8,210 to 13,592 s each on 16 vCPUs (AMD EPYC).", "rev-vdW-DF2 forces in two fields along the normal in VASP, after a rough warm-up in PBEsol (152 atoms): 1,219 s on 16 vCPUs (AMD EPYC).", "PBEsol relaxation in VASP, after a rough warm-up in PBEsol (152 atoms): 1,304 s on 16 vCPUs (AMD EPYC).", "PBEsol force constants and dipole derivatives by finite differences in VASP, after a rough warm-up in PBEsol, 2 runs (152 atoms): 4,825 to 8,468 s each on 16 vCPUs (AMD EPYC, Intel Xeon).", "PBEsol forces in two fields along the normal in VASP, after a rough warm-up in PBEsol (152 atoms): 742 s on 16 vCPUs (Intel Xeon)."]}